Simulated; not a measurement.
{"formula": "SrMgSi", "space_group": "Pnma", "property": "point defect", "of": {"defect": "Sr on Mg's site"}, "method": {"name": "HSE06 supercell at one k-point, with the atoms held where r²SCAN left them after a search in PBEsol, and corrected for its size", "program": "VASP 6.6.1, with our DFT code for the band gap and the permittivities, and pydefect 0.10.1 for the correction"}, "notes": ["Charges from +2 to −2 were calculated, in a supercell of 48 atoms whose images lie 11.5 Å apart. There, at one mean-value k-point, away from Γ, VASP relaxed 15 defect structures with PBEsol, and then, with r²SCAN, the best at each charge that the defect held. A relaxation stops, often at its first step in the second functional, once it is predicted to gain under 4 meV more in the first or 8 meV in the second, and that gain is counted. One that runs out of steps may have up to 50 meV left. The size correction (after Kumagai and Oba) uses a static permittivity of 24 to 30 by axis, from our DFT code's perturbation theory with r²SCAN. That functional gives this crystal a direct gap of only 0.27 eV, so the permittivity is a rough one, from a coarse k-mesh that avoids the points of high symmetry.", "VASP then ran HSE06 on one of the defect's structures and on the perfect cell, with the atoms held. Those are the states that were stable in r²SCAN or might become so, and the hybrid hasn't tested any other charge. The valence-band top is the perfect cell's highest level, moved by r²SCAN's step from its k-point to the true top, and the gap of 0.4 eV is HSE06's by our DFT code.", "An electron that might trap itself beside it wasn't sought. Only the nearest neighbours are listed, so longer bonds may be left out.", "The remaining notes are on the crystal's structure and ground state.", "A real form can lie above another if it is made at high pressure or temperature. DFT can also misrank two forms, as r²SCAN puts rutile above anatase, and hcp Co above bcc."], "caution": "The crystal's structure or ground state is in some doubt; see the notes after the results.", "structure": {"cell": {"a": 7.82, "b": 4.597, "c": 8.476}, "sites": [["Sr", "4c", 0.0139, 0.25, 0.1843], ["Mg", "4c", 0.1427, 0.25, 0.5646], ["Si", "4c", 0.2824, 0.25, 0.8923]], "relaxed_in": "r²SCAN", "starting_structure": "a calculated one from the Materials Project"}, "values": {"host_band_gap_eV": 0.35, "stable_charges": [0], "transition_levels": []}, "ground_state": {"method": "r²SCAN", "program": "our DFT code", "energy_above_hull_meV_per_atom": 12, "magnetic_order": "none"}, "notes_on_the_results": {"notes": ["The defect is neutral at every Fermi level, with no level found in the gap. No positive state was found to be stable in the gap. No negative state was found to be stable in the gap.", "Counting from the valence-band top, the study from r²SCAN's energies, in the same gap, has no level in the gap.", "At a charge of 0, it has 4 Si at 3.00 to 3.07 Å, 6 Sr at 3.42 to 3.65 Å and 2 Mg at 3.55 Å, where Mg had 4 Si at 2.79 to 2.98 Å, 6 Sr at 3.36 to 3.68 Å and 2 Mg at 3.39 Å.", "The remaining notes are on the crystal's structure and ground state.", "The crystal lies 12 meV per atom above another structure of this formula, one built by analogy with a form of BaMgSi, in space group P4/nmm.", "In r²SCAN, a gap as narrow as this crystal's is often half the real one, or less."], "on_the_method": {"known_error": "This sort of defect wasn't checked systematically, but donors' levels deeper than 0.1 eV were 0.3 eV from measured ones on average, and anion vacancies' 0.5 eV."}}, "run_times": {"this_property": ["Our DFT code, r²SCAN single point (12 atoms, 45 k-points): 5 s on 4 vCPUs (AMD EPYC).", "Our DFT code, HSE06 single point with band energies, 2 runs (12 atoms, 54 k-points, bands at 4 k-points): 80 to 91 s each on 16 vCPUs (Intel Xeon).", "Our DFT code, r²SCAN single point with band energies (12 atoms, 72 k-points, bands at 4 k-points): 7 s on 4 vCPUs (AMD EPYC).", "Our DFT code, r²SCAN DFPT permittivity and Born charges with their ground state (12 atoms, 45 k-points): 98 s on 16 vCPUs (Intel Xeon).", "Our DFT code, r²SCAN DFPT Γ-point phonons with their ground state (12 atoms, 45 k-points): 7.0 min on 16 vCPUs (Intel Xeon).", "pydefect, finite-size charge corrections, 12 runs: 2 to 3 s each on 4 vCPUs, summing to 30 s.", "Its runs, timed or not, include those on the perfect crystal, and the semilocal search for the defect's structures."]}}